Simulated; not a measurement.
{"formula": "Li2Mn3O7", "space_group": "P-1", "property": "magnetic ground state among collinear orders", "method": {"name": "r²SCAN+U (U = 1.7 eV on Mn)", "program": "dft", "known_error": "On oxides and halides with a U in our tests, it told rightly whether a magnet has a net moment or is an antiferromagnet in 158 of 184, missed measured ordered moments by 0.3 μB on average, and gave an order to 10 of 11 that really have none. Its competing phases and elements may have used any of our builds. Put on one zero, their energies agreed within 0.13 meV per atom in nine of ten, but about one magnetic run in fifty ended in another state."}, "notes": ["The moments are spins alone, and a site's is that within a sphere whose radius is about 0.4 of its atom's shortest bond.", "A label such as Mn1 counts that element's sites, in the structure's order.", "In our tests on oxides, the gap in r²SCAN with a U missed measured ones by 0.5 eV on average, and was about as often too wide as too narrow."], "caution": "Some of these results are doubtful; see the notes after them.", "structure": {"cell": {"a": 5.913, "b": 6.406, "c": 7.513, "alpha": 104.05, "beta": 111.72, "gamma": 104.92}, "sites": [["Li", "2i", 0.2216, 0.2224, 0.0687], ["Li", "2i", 0.2194, 0.3475, 0.5323], ["Mn", "2i", 0.1423, 0.6421, 0.2218], ["Mn", "2i", 0.2828, 0.7765, 0.9219], ["Mn", "2i", 0.4197, 0.9208, 0.641], ["O", "2i", 0.0764, 0.3604, 0.2566], ["O", "2i", 0.0831, 0.7884, 0.4308], ["O", "2i", 0.2107, 0.9122, 0.1433], ["O", "2i", 0.2147, 0.5072, 0.9907], ["O", "2i", 0.3483, 0.0528, 0.8619], ["O", "2i", 0.3967, 0.6747, 0.7301], ["O", "2i", 0.4963, 0.2034, 0.5746]], "relaxed_in": "r²SCAN+U (U = 1.7 eV on Mn)", "starting_structure": "a calculated one from the Materials Project"}, "values": {"magnetic_order": "ferromagnetic", "kind_of_order_is_decided_in_this_method": false, "net_moment_μB_per_formula_unit": 9.0, "magnetisation_T": 0.89, "site_moments_μB": {"Mn1": 2.57, "Mn2": 2.6, "Mn3": 2.57, "O5": -0.03}, "list_of_orders": [{"order": "parallel spins", "energy_meV_per_magnetic_atom": 0}, {"order": "spins opposed in none of the Mn1–Mn3 pairs at 2.78 Å, none of the Mn1–Mn2 pairs at 2.79 Å, none of the Mn2–Mn3 pairs at 2.79 Å and all of the Mn2–Mn2 pairs at 5.00 Å", "energy_meV_per_magnetic_atom": 0.3}, {"order": "spins opposed in none of the Mn1–Mn3 pairs at 2.78 Å, all of the Mn1–Mn2 pairs at 2.79 Å, none of the Mn2–Mn3 pairs at 2.79 Å and none of the Mn2–Mn2 pairs at 5.00 Å", "energy_meV_per_magnetic_atom": 2.6}, {"order": "spins opposed in all of the Mn1–Mn3 pairs at 2.78 Å, none of the Mn1–Mn2 pairs at 2.79 Å, none of the Mn2–Mn3 pairs at 2.79 Å and none of the Mn2–Mn2 pairs at 5.00 Å", "energy_meV_per_magnetic_atom": 2.7}]}, "ground_state": {"method": "r²SCAN+U", "program": "dft", "energy_above_hull_meV_per_atom": 18}, "notes_on_the_results": {"notes": ["By their coarse meshes of k-points, the list's energies can be several meV off.", "The magnetic order is undecided, since the lowest states are too close to rank with confidence. One of them has opposed spins and no net moment, and the values are for another.", "This is the lowest state found from 44 collinear starts. The list's distances and energies, per Mn, are from rougher runs with fewer k-points, on the structure relaxed from parallel spins. With the full k-points, and relaxed only where that promised a gain, the best other state lies 0.3 meV per Mn higher. The gap depends on the order: in r²SCAN+U and on the same k-points, another state, with opposed spins and no net moment, has a gap that is 0.21 eV wider. In the rougher runs, an opposed order at +2.8 meV per Mn has a gap in r²SCAN+U that is 0.34 eV wider than parallel spins'. The list leaves out further states, from +2.6 up."]}}